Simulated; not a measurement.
{"formula": "LiZn2GaCl6", "space_group": "C2/c", "property": "relaxed structure and formation energy", "method": {"name": "r²SCAN+rVV10", "program": "dft"}, "notes": ["A learned potential took the relaxation's first steps, and DFT finished it. No distortion of lower symmetry was looked for, except any that an order of spins or orbitals brings, so the crystal may be unstable against one.", "The hull is built from a list of measured and predicted phases of these elements, in the same method. Most of those were relaxed by a learned potential and then loosely by DFT, which in a few left the potential's cell as it was.", "A label such as Cl1 counts that element's sites, in the structure's order.", "The formation energy is relative to bcc Li, hcp Zn, α-Ga and Cl₂ molecules.", "Our list of phases has no other structure of this formula, so none was compared.", "The gap of a halide in r²SCAN+rVV10 is typically 25 to 35% too narrow, by our tests."], "values": {"formation_energy_eV_per_atom": -1.388, "energy_above_hull_meV_per_atom": 88, "cohesive_energy_eV_per_atom": 2.98, "band_gap_eV": 3.64, "gap_is_direct": false, "least_direct_gap_eV": 3.66, "density_g_per_cm3": 2.8, "volume_Å3_per_atom": 24.96, "magnetic_order": "none", "dimensions_of_bonding": 3, "is_polar": false, "nearest_neighbours_Å": {"Zn–Cl": 2.24, "Li–Cl": 2.32, "Ga–Cl": 2.91}, "neighbours": {"Li": "4 Cl (2 at 2.32 and 2 at 2.44 Å) [LiCl₄, with angles of 96, 100, 107 and 143°]", "Zn": "4 Cl at 2.24 to 2.32 Å [ZnCl₄ tetrahedron, angles 103 to 117°]", "Ga": "6 Cl (2 at 2.91, 2 at 2.94 and 2 at 3.03 Å)", "Cl1": "1 Zn at 2.24 Å, 1 Li at 2.32 Å and 1 Ga at 2.91 Å", "Cl2": "1 Zn at 2.26 Å, 1 Li at 2.44 Å and 2 Ga at 2.94 and 3.03 Å", "Cl3": "2 Zn at 2.29 and 2.32 Å (116° apart)"}, "shortest_distances_of_other_pairs_Å": {"Li–Ga": 3.6, "Zn–Zn": 3.92}, "lowest_mixture_of_other_formulas": [{"formula": "ZnCl2", "space_group": "P4_2/nmc", "share_of_atoms": 0.525, "formation_energy_eV_per_atom": -1.424, "structure_is_from": "the Materials Project"}, {"formula": "LiGaCl3", "space_group": "Pnma", "share_of_atoms": 0.25, "formation_energy_eV_per_atom": -1.632, "structure_is_from": "the Materials Project"}, {"formula": "Li2ZnCl4", "space_group": "Fd-3m", "share_of_atoms": 0.175, "formation_energy_eV_per_atom": -1.831, "structure_is_from": "the Materials Project"}, {"formula": "Ga", "share_of_atoms": 0.05}], "energy_above_that_mixture_meV_per_atom": 88}, "structure": {"cell": {"a": 12.958, "b": 11.648, "c": 7.084, "beta": 110.99}, "sites": [["Li", "4e", 0, 0.1979, 0.25], ["Zn", "8f", 0.1922, 0.4282, 0.7067], ["Ga", "4e", 0, 0.8581, 0.25], ["Cl", "8f", 0.1313, 0.2605, 0.5524], ["Cl", "8f", 0.1209, 0.0632, 0.1658], ["Cl", "8f", 0.1303, 0.4261, 0.9766]], "relaxed_in": "r²SCAN+rVV10", "before_relaxation": {"source": "a calculated one from the Alexandria database", "space_group": "C2/c", "cell": {"a": 13.14, "b": 12.786, "c": 7.148, "beta": 110.1}, "sites": [["Li", "4e", 0, 0.2136, 0.25], ["Zn", "8f", 0.1933, 0.4216, 0.7003], ["Ga", "4e", 0, 0.8825, 0.25], ["Cl", "8f", 0.1181, 0.266, 0.571], ["Cl", "8f", 0.1205, 0.0811, 0.1808], ["Cl", "8f", 0.1363, 0.4429, 0.9754]]}}, "notes_on_the_results": {"notes": ["Through its 4 Cl, Li shares edges with 3 Ga, and corners with 4 Zn. Through its 4 Cl, Zn shares corners with 2 Li, 2 Zn (Zn–Cl–Zn 116°) and 3 Ga. Through its 6 Cl, Ga shares edges with 3 Li and 2 Ga, and corners with 6 Zn.", "No moments survive from a start with parallel spins.", "The band gap is indirect, from Γ to a point near k = (0.33, 0, 0.05). At their nearest, the two edges' k-points lie 0.19 Å⁻¹ apart. The least direct gap lies at a point near k = (0.22, 0, 0.04). Here k is in the reciprocal axes of the conventional cell."], "on_the_method": {"known_error": "On compounds with a large volume per atom in our tests, it missed measured formation enthalpies by 0.06 eV per atom and volumes by 1.7% on average. Its competing phases and elements may have used any of our builds. Put on one zero, their energies agreed within 0.13 meV per atom in nine of ten, but about one magnetic run in fifty ended in another state."}}, "run_times": {"relaxation_and_ground_state": ["The learned potential PET-MAD, first guess at the structure, which DFT may not use (20 atoms): 14 s on 4 vCPUs (AMD EPYC).", "r²SCAN+rVV10 single point (20 atoms, 18 k-points, spin-polarised): 10 s on 16 vCPUs (Intel Xeon).", "r²SCAN+rVV10 relaxation, 2 runs (20 atoms): 20 s (90 k-points, 2 steps) and 23 s (18 k-points, 9 steps) on 16 vCPUs (Intel Xeon).", "r²SCAN+rVV10 single point with band energies, 4 runs (20 atoms, 24 k-points): from 10 s (bands at 15 k-points) to 23 s (bands at 68 k-points) on 16 vCPUs (Intel Xeon), summing to 61 s.", "Together these used 31 vCPU-minutes."]}}